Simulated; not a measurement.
{"formula": "Na4Sc3RuO8", "space_group": "R-3m", "property": "magnetocrystalline anisotropy and orbital moments", "method": {"name": "r²SCAN with spin–orbit coupling, by second variation with a local stand-in for r²SCAN's exchange–correlation kernel in the spins' response", "program": "dft", "known_error": "On insulators with first-row d³ or high-spin d⁵ ions in our tests, it missed the measured anisotropy by up to 0.35 meV per magnetic atom."}, "notes": ["These values belong to the calculated collinear order, which may well not be the real one, and another order would have others.", "The finest k-mesh has 960 points, with 198 empty bands and a smearing of 0.1 eV.", "An element's sites are numbered as they come in the structure.", "The remaining notes are on the crystal's structure and ground state.", "r²SCAN can choose the wrong magnetic order, or give one to a crystal that really has none."], "caution": "Some of these results are doubtful; see the notes after them.", "structure": {"cell": {"a": 6.239, "c": 16.195}, "sites": [["Na", "3a", 0, 0, 0], ["Na", "9e", 0.5, 0, 0], ["Sc", "9d", 0.5, 0, 0.5], ["Ru", "3b", 0, 0, 0.5], ["O", "6c", 0, 0, 0.2345], ["O", "18h", 0.1664, 0.8336, 0.5698]], "relaxed_in": "r²SCAN", "starting_structure": "a calculated one from the Alexandria database"}, "values": {"anisotropy_constant_MJ_per_m3": null}, "ground_state": {"method": "r²SCAN", "program": "dft", "energy_above_hull_meV_per_atom": 27, "magnetic_order": "antiferromagnetic"}, "notes_on_the_results": {"notes": ["None of the figures below is given as a value, since r²SCAN loses the gap that the crystal has in its ground state.", "Spin–orbit coupling is added to the collinear state by second variation. In r²SCAN the spin moments within atomic spheres are Ru ±0.62, O2 ±0.03 μB.", "The easiest direction comes out as [0.50 1 0.10]. Spins along a cost 6.38 meV per magnetic atom more, and along [−0.45 −0.90 1], the hardest, 7.95. The barrier between the first two is K = 5.62 MJ/m³, to within about 3.87 from the k-points and their smearing. The order has less symmetry than the crystal, and this is for the domain whose spins are reversed by the shortest step along [110] and kept by that along a.", "Orbital moments within atomic spheres, in second variation, with the spins along [0.50 1 0.10] and then along a, and positive where parallel to the atom's spin: Ru 0.407 and 0.276; O2 0.009 and 0.007 μB.", "In the calculated order, spins are opposed in 2/3 of the Ru–Ru pairs at 6.24 Å and in 2/3 at 6.49 Å. The real crystal's pattern can be another.", "The remaining notes are on the crystal's structure and ground state.", "Without a U, the gap in r²SCAN of a compound with moments on an open d shell can be several times too narrow.", "The ground state leaves out spin–orbit coupling, which is strong on Ru, and can change or remove the moments, and with them the order and any gap."]}, "run_times": {"this_property": ["r²SCAN single point with force-theorem magnetic anisotropy, 3 runs (32 atoms, spin-polarised): from 48 s (48 k-points) to 14 min (120 k-points, 960-point k-mesh for the non-self-consistent bands) on 16 vCPUs, summing to 18 min.", "pymatgen, Ewald sums of magnetic dipoles: 1 s on 4 vCPUs (AMD EPYC).", "Together these used 4.9 vCPU-hours."]}}